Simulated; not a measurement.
{"formula": "C15H14F2N2O", "space_group": "P2_12_12", "property": "band gap", "method": {"name": "HSE06, without phonons or spin–orbit coupling, but for the values that name the coupling", "program": "dft", "known_error": "In our tests on crystals of molecules or rare-gas atoms, HSE06's gap was 2 to 4.6 eV narrower than our G₀W₀'s and 3.8 narrower than one measured band gap, though 0.3 above one edge of absorption."}, "notes": ["HSE06's band edges were sought on its k-mesh, at points where the ground state's bands lie at or near their edges, and where its own levels pointed to a narrower gap. So a place that symmetry doesn't fix is usually taken from those bands, and is only rough.", "Coordinates of k are in the reciprocal axes of the conventional cell."], "caution": "The crystal's structure or ground state is in some doubt; see the notes after the results.", "values": {"band_gap_eV": 4.72, "gap_type": "indirect", "valence_top_at": "zone-boundary point k = (0, 0, 0.5)", "conduction_bottom_at": "near k = (0.46, 0.01, 0)", "least_direct_gap_eV": 5.01, "least_direct_gap_at": "near k = (0.46, 0.01, 0)", "band_gap_with_spin_orbit_eV": 4.72}, "structure": {"cell": {"a": 5.936, "b": 23.277, "c": 4.588}, "sites": [["C", "2a", 0, 0, 0.0333], ["C", "4c", 0.0677, 0.5958, 0.6452], ["C", "4c", 0.0711, 0.3018, 0.384], ["C", "4c", 0.1323, 0.6729, 0.3139], ["C", "4c", 0.1383, 0.3798, 0.7234], ["C", "4c", 0.2051, 0.6221, 0.4398], ["C", "4c", 0.2055, 0.3287, 0.5915], ["C", "4c", 0.2108, 0.9093, 0.0607], ["H", "4c", 0.1017, 0.9629, 0.4125], ["H", "4c", 0.121, 0.5557, 0.7439], ["H", "4c", 0.1255, 0.2629, 0.275], ["H", "4c", 0.0782, 0.8794, -0.0067], ["H", "4c", 0.1339, 0.8098, 0.3499], ["H", "4c", 0.1947, 0.4216, 0.1341], ["H", "4c", 0.1362, 0.1032, 0.6247], ["O", "2a", 0, 0, 0.7613], ["N", "4c", 0.1153, 0.9606, 0.1918], ["F", "4c", 0.2653, 0.6982, 0.1117]], "relaxed_in": "r²SCAN+rVV10", "starting_structure": "a measured one from the Crystallography Open Database"}, "ground_state": {"method": "r²SCAN+rVV10", "program": "dft", "energy_above_hull_meV_per_atom": 231, "band_gap_eV": 3.8, "magnetic_order": "none"}, "notes_on_the_results": {"notes": ["Spin–orbit coupling doesn't change the gap in r²SCAN on this structure, and so is taken not to change HSE06's.", "The remaining notes are on the crystal's structure and ground state.", "The crystal's relaxation moved far from the starting structure.", "Its volume ends 7% smaller than in the measured structure from which it began. The calculation leaves out thermal and zero-point expansion."]}, "run_times": {"this_property": ["HSE06 single point with band energies (68 atoms, 12 k-points, bands at 9 k-points): 31 s on 16 vCPUs (AMD EPYC).", "r²SCAN single point, 2 runs (68 atoms): 6 s (18 k-points) and 30 s (60 k-points) on 16 vCPUs.", "r²SCAN single point with band energies, 5 runs (68 atoms, 18 k-points): from 7 s (bands at 6 k-points) to 37 s (bands at 49 k-points) on 16 vCPUs, summing to 94 s.", "r²SCAN+SOC single point with band energies (68 atoms, 18 k-points, with a search for the band edges over many further k-points): 4.5 min on 16 vCPUs (Intel Xeon).", "Together these used 1.9 vCPU-hours.", "Of these, the runs added for a study of the band edges with spin–orbit coupling (methods run: r²SCAN, r²SCAN+SOC) used 1.8 vCPU-hours.", "A calculation may also rest on runs that weren't added for it."]}}